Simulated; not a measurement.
{"formula": "Co2Si", "space_group": "Pnma", "property": "thermal expansion", "method": {"name": "the quasi-harmonic approximation to first order (Grüneisen's relation), by finite displacements in r²SCAN", "program": "The DFT code for the forces and stresses, with our own scripts for the phonons and their sums", "known_error": "In our test of r²SCAN on 24 metals, mostly elements, which left out unsettled results, the mean coefficient near 300 K was typically 10% from the measured one, and nine in ten were within 27%."}, "notes": ["Wavevectors q are in the reciprocal axes of the conventional cell.", "The remaining notes are on the crystal's structure and ground state.", "r²SCAN puts the magnetic metals Cr, Fe and Co too low in energy beside many of their compounds, so one that has been made can seem unstable, most of all where that element is among its competing phases.", "r²SCAN can give a metal moments that are too large, or that the real one lacks, and can choose the wrong order."], "caution": "The crystal's structure or ground state is in some doubt; see the notes after the results.", "structure": {"cell": {"a": 4.853, "b": 3.705, "c": 6.966}, "sites": [["Co", "4c", 0.0353, 0.25, 0.2211], ["Co", "4c", 0.1726, 0.25, 0.5633], ["Si", "4c", 0.201, 0.25, 0.8961]], "relaxed_in": "r²SCAN", "starting_structure": "a measured one from the Crystallography Open Database"}, "values": {"mean_linear_expansion_at_300_K_1e-6_per_K": null}, "ground_state": {"method": "r²SCAN", "program": "dft", "energy_above_hull_meV_per_atom": 4, "magnetic_order": "ferromagnetic"}, "notes_on_the_results": {"notes": ["The expansion isn't settled, since its modes vary too much over the zone: a set of wavevectors and a finer one give mean linear coefficients of 11.2 and 10.4 × 10⁻⁶/K, and differ by up to 6.2 along an axis. The numbers that follow may be far off, and aren't counted as results. The phonons are frozen waves at 4 special wavevectors, in supercells of up to 24 atoms, with the crystal pulled and pushed by up to 0.8%. As a check, a set that samples the zone more coarsely (one special wavevector, in a supercell of 24 atoms) gives a mean coefficient of 11.2 × 10⁻⁶/K and a mean Grüneisen parameter of 2.13. Along an axis the two sets' coefficients differ by up to 6.2 × 10⁻⁶/K. Both sets were chosen by the learned potential PET-OMat, which gives 10.4 × 10⁻⁶/K for the mean coefficient, on a structure that the potential relaxed and DFT didn't.", "At 300 K the mean linear coefficient is 10.4 × 10⁻⁶/K: 10.4 along a, 10.3 along b and 10.4 along c. The mean coefficient is 5.0 at 100 K, 9.0 at 200 K, 10.9 at 400 K, 11.2 at 500 K, 11.5 at 700 K, 11.7 at 1000 K and 11.7 at 1300 K, and averages 11.3 from 300 to 1000 K. The modes and the stiffness are kept as at 0 K, so above 300 K a real crystal's coefficient usually rises further than these do.", "At 300 K the coefficient is the mean Grüneisen parameter, 1.97, times the heat capacity, 3.51 J/(K cm³), over three times the bulk modulus, 222.5 GPa by Reuss's bound, all at the volume that zero-point motion gives at 0 K. The first two multiply to the thermal pressure coefficient, by which the pressure rises at fixed volume: 6.91 MPa/K. The full quasi-harmonic approximation, which lets the crystal soften as it swells, gives 11.0 × 10⁻⁶/K, which is no surer. Here the full approximation takes each frequency as a straight line in the strain. In our test on seven cubic crystals, a fifth to a third of its rise over the first-order value came from that simplification.", "The lowest third of the modes, at 160 cm⁻¹ on average and with 82% of their kinetic energy on Co, have a Grüneisen parameter of 2.17, and add 4.1 × 10⁻⁶/K to the mean coefficient. For the middle third (237 cm⁻¹, 84% on Co) those are 1.96 and 3.5, and for the highest (369 cm⁻¹, 66% on Si) 1.83 and 2.8. In the coarser set of wavevectors the parameters differ from these by up to 0.43, and the frequencies by up to 2%. No mode at these wavevectors has a negative Grüneisen parameter.", "If the cell were held, the thermal pressure would grow by 6.28 along a, 7.42 along b and 7.35 along c, in MPa/K. The compliances that turn that into strain, at the volume of 0 K, are S₁₁ = 3.64, S₂₂ = 3.24, S₃₃ = 3.43, S₁₂ = −0.77, S₁₃ = −0.93 and S₂₃ = −1.21 per TPa.", "Zero-point motion changes the static crystal's volume by +0.62%, and warming to 300 K by a further +0.57%, which makes 10.56 Å³ per atom. That takes the bulk modulus from the static crystal's 228.1 GPa to 217.1. The heat capacity at 300 K is 22.2 J/(K·mol of atoms) at constant volume, and 22.6 at constant pressure. Of each, 0.4 is the electrons'.", "The calculated modes' frequencies follow, in cm⁻¹ at the volume of 0 K, with each one's Grüneisen parameter under an even pressure in brackets. At q = (0, 0, 1/2), which stands for 25.0% of the zone: 2 × 74 (1.44), 2 × 94 (1.73), 2 × 153 (2.17), 2 × 183 (1.67), 2 × 184 (2.38), 2 × 193 (1.68), 2 × 207 (1.94), 2 × 211 (1.96), 2 × 219 (1.69), 2 × 244 (2.04), 2 × 246 (1.90), 2 × 279 (2.14), 2 × 304 (2.19), 2 × 318 (2.33), 2 × 376 (1.72), 2 × 379 (1.75), 2 × 406 (1.49), 2 × 418 (1.61). At q = (1/2, 0, 1/2), which stands for 25.0% of the zone: 2 × 108 (5.03), 2 × 140 (1.70), 2 × 154 (2.11), 2 × 163 (2.20), 2 × 190 (2.14), 2 × 194 (2.32), 2 × 202 (2.25), 2 × 229 (1.87), 2 × 239 (2.24), 2 × 258 (2.12), 2 × 259 (2.09), 2 × 265 (1.91), 2 × 313 (1.84), 2 × 319 (1.93), 2 × 382 (1.79), 2 × 383 (1.60), 2 × 410 (1.54), 2 × 414 (1.58). At q = (0, 1/2, 1/2), which stands for 25.0% of the zone: 2 × 145 (1.33), 2 × 152 (2.55), 2 × 162 (1.31), 2 × 167 (2.01), 2 × 181 (1.27), 2 × 187 (1.69), 2 × 191 (2.14), 2 × 204 (2.09), 2 × 219 (1.61), 2 × 249 (1.87), 2 × 256 (1.70), 2 × 268 (2.07), 2 × 300 (2.20), 2 × 310 (2.23), 2 × 384 (1.83), 2 × 395 (1.76), 2 × 410 (1.62), 2 × 413 (1.77). At q = (1/2, 1/2, 1/2), which stands for 25.0% of the zone: 4 × 137 (3.67), 4 × 169 (1.85), 4 × 200 (2.14), 4 × 219 (1.78), 4 × 235 (2.02), 4 × 267 (1.91), 4 × 310 (1.98), 4 × 387 (1.71), 4 × 410 (1.69).", "In DFT the crystal has no imaginary mode at the wavevectors that were calculated for these numbers, near the volume that zero-point motion gives it. The electrons are smeared by 0.25 eV, which can hide an instability that comes from states near the Fermi level. The crystal is stable throughout the zone in the learned potential PET-OMat, on a structure that the potential relaxed and DFT didn't. In a metal the axes are much less sure than their mean. Left out are defects, melting and other changes of phase, and any anharmonicity beyond the modes' shift with strain. The spins are held in their order of 0 K at every temperature, so the change of volume as that order is lost, as in Invar, is left out too, as is their heat capacity. Heat's excitation of an ion's low-lying d or f levels isn't calculated, so where such levels are unequally filled the axes can be far off.", "A separate calculation of its harmonic spectrum, by frozen waves, found no imaginary mode at its own wavevectors.", "The remaining notes are on the crystal's structure and ground state.", "Learned potentials relaxed some other structures of this formula and put them higher, and DFT didn't calculate them, so one may still be lower."]}, "run_times": {"this_property": ["The learned potential PET-OMat, relaxation, and quasi-harmonic phonons in supercells (12-atom unit cell): 85 s on 4 vCPUs (AMD EPYC).", "r²SCAN single point, 160 runs (spin-polarised): from 16 s (12 atoms, 490 k-points, 525 eV cutoff) to 94 s (24 atoms, 140 k-points, 525 eV cutoff) on 16 vCPUs (AMD EPYC), summing to 2.7 h.", "Together these used 43 vCPU-hours."]}}